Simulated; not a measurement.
{"formula": "KPuSn2Cl8", "space_group": "P-1", "property": "electric field gradients and quadrupole couplings", "method": {"name": "r²SCAN+U (U = 1 eV on Pu)", "program": "dft", "known_error": "In our tests on 74 crystals, none a known magnet or with a U, 83 quadrupole couplings lay typically 10% from the measured ones, but small ones can be far off, and in four salts with nearly degenerate d orbitals Fe's Mössbauer splittings were mostly 1.6 to 3 times too large."}, "notes": ["The gradients are for atoms at rest. Vzz is the tensor's principal value of largest size. A coupling is the size of eQVzz/h, for the isotope's tabulated quadrupole moment Q (Stone, IAEA, INDC(NDS)-0833, 2021). A site's number counts its element's sites in the structure's order.", "Spin–orbit coupling is left out, which can move the gradients at and beside Pu and Sn. In our tests it moved some heavy elements' by next to nothing, and Bi's in Bi₂Se₃ by over half.", "The gradients are those of the magnetic state, whose order, uneven filling of the orbitals or slight distortion can give a site a gradient or an asymmetry that the structure's symmetry forbids. Where it makes a site's atoms differ, the largest is given. An NQR line leaves out the hyperfine field of that order, which would split it.", "The remaining notes are on the crystal's structure and ground state.", "With spin–orbit coupling a gap in r²SCAN+U is usually too narrow, so it needn't be nearer the real one than the gap without.", "r²SCAN+U can choose the wrong magnetic order, or give one to a crystal that really has none."], "caution": "The crystal's structure or ground state is in some doubt; see the notes after the results.", "values": {"sites": {"K": {"Vzz_1e21_V_per_m2": -1.25, "asymmetry": 0.6, "isotope": "39K", "quadrupole_coupling_size_MHz": 1.82, "highest_NQR_line_MHz": 0.963}, "Pu": {"Vzz_1e21_V_per_m2": null}, "Sn": {"Vzz_1e21_V_per_m2": -14.5, "asymmetry": 0.14}, "Cl1": {"Vzz_1e21_V_per_m2": 7.1, "asymmetry": 0.45, "Vzz_axis": "at 27° to its shortest bond (to Pu)", "isotope": "35Cl", "quadrupole_coupling_size_MHz": 14.0, "highest_NQR_line_MHz": 7.24}, "Cl2": {"Vzz_1e21_V_per_m2": 9.92, "asymmetry": 0.48, "Vzz_axis": "at 14° to its shortest bond (to Sn)", "isotope": "35Cl", "quadrupole_coupling_size_MHz": 19.6, "highest_NQR_line_MHz": 10.2}, "Cl3": {"Vzz_1e21_V_per_m2": 6.81, "asymmetry": 0.6, "Vzz_axis": "at 33° to its shortest bond (to Pu)", "isotope": "35Cl", "quadrupole_coupling_size_MHz": 13.4, "highest_NQR_line_MHz": 7.11}, "Cl4": {"Vzz_1e21_V_per_m2": 11.0, "asymmetry": 0.24, "Vzz_axis": "towards a neighbouring Sn", "isotope": "35Cl", "quadrupole_coupling_size_MHz": 21.7, "highest_NQR_line_MHz": 10.9}}}, "structure": {"cell": {"a": 6.201, "b": 6.797, "c": 9.148, "alpha": 87.06, "beta": 88.55, "gamma": 89.04}, "sites": [["K", "1a", 0, 0, 0], ["Pu", "1b", 0, 0, 0.5], ["Sn", "2i", 0.5109, 0.4923, 0.2459], ["Cl", "2i", 0.2149, 0.8148, 0.2789], ["Cl", "2i", 0.2508, 0.3297, 0.4564], ["Cl", "2i", 0.2666, 0.877, 0.7225], ["Cl", "2i", 0.2698, 0.3654, 0.0552]], "relaxed_in": "r²SCAN+U (U = 1 eV on Pu)", "starting_structure": "a calculated one from the Alexandria database"}, "ground_state": {"method": "r²SCAN+U", "program": "dft", "energy_above_hull_meV_per_atom": 41, "magnetic_order": "ferromagnetic", "kind_of_order_is_decided_in_this_method": false}, "notes_on_the_results": {"notes": ["In 10²¹ V/m², Vzz comes out as −13.7 (asymmetry 0.56) at Pu. That isn't given as a value, since the f shell may be partly filled, and this calculation can't be relied on for which of its orbitals are filled.", "By Löwdin's projections, Cl1's p orbital along the axis of Vzz holds 1.73 electrons, and the two across it 1.88 each on average; Cl2's p orbital along the axis of Vzz holds 1.68 electrons, and the two across it 1.87 each on average; Cl4's p orbital along the axis of Vzz holds 1.69 electrons, and the two across it 1.91 each on average. These counts move charge from anions to cations, so they compare only between sites with like neighbours, and to about 0.03 electron. In our tests such counts followed large changes of a gradient, but not always those of about 10%.", "The remaining notes are on the crystal's structure and ground state.", "The ground state's moments on plutonium are the spins alone, without the orbital moments that spin–orbit coupling brings. The real moments on plutonium, and their order, may be quite different, or they may vanish.", "The magnetic order is undecided, since the lowest states are too close to rank with confidence.", "The electrons with a U may settle in several states, and this is the lowest that a search found in this cell."]}, "run_times": {"this_property": ["r²SCAN+U single point with electric field gradients (12 atoms, 96 k-points, spin-polarised): 71 s on 16 vCPUs (Intel Xeon).", "r²SCAN+U single point (12 atoms, 96 k-points, spin-polarised): 78 s on 16 vCPUs (Intel Xeon).", "Together these used 40 vCPU-minutes."]}}